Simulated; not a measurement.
{"formula": "Ca2Zn4In3Ga", "space_group": "P-4m2", "property": "Bader charges", "method": {"name": "r²SCAN, with Bader's analysis of the density", "program": "our DFT code", "known_error": "In our tests on over 100 crystals, our DFT code's and VASP's mean charges of an element differed by 0.01 e in the median, and by about 0.3 e at most, in perchlorates, where our DFT code's match a calculation with all the electrons."}, "notes": ["Sites are numbered by element in the order of the structure's list, and are given only where an element's atoms differ by 0.05 e or more.", "A Bader charge is not an oxidation state: in a salt it's usually smaller, and in an alloy it also counts how the atoms share the space.", "Our own script averages the atoms' charges, and gives any maximum of the density on a bond between two like atoms of a non-metal or metalloid to those atoms.", "Electrons between the atoms, as in an electride, count as an atom's unless the density has a maximum there."], "values": {"mean_charges_e": {"Ca": 1.4, "Zn": -0.31, "In": -0.41, "Ga": -0.34}, "charges_of_unlike_sites_e": {"Zn1": -0.15, "Zn2": -0.16, "Zn3": -0.46, "In1": -0.15, "In2": -0.54}, "mean_basin_volumes_Å3": {"Ca": 15.4, "Zn": 20.3, "In": 27.3, "Ga": 22.2}}, "structure": {"cell": {"a": 4.301, "c": 11.692}, "sites": [["Ca", "2g", 0, 0.5, 0.2575], ["Zn", "1a", 0, 0, 0], ["Zn", "1b", 0.5, 0.5, 0], ["Zn", "2g", 0, 0.5, 0.6372], ["In", "1c", 0.5, 0.5, 0.5], ["In", "2g", 0, 0.5, 0.8602], ["Ga", "1d", 0, 0, 0.5]], "relaxed_in": "r²SCAN", "starting_structure": "a calculated one from the Alexandria database"}, "ground_state": {"method": "r²SCAN", "program": "our DFT code", "energy_above_hull_meV_per_atom": 83, "magnetic_order": "none"}, "run_times": {"this_property": ["Our DFT code, r²SCAN single point with Bader charges (10 atoms, 384 k-points): 37 s on 4 vCPUs (AMD EPYC)."]}}